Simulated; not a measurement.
{"formula": "Ca5V3O13", "space_group": "P6_3/m", "property": "effective masses", "method": {"name": "r²SCAN without spin–orbit coupling or phonons, as the bare bands' conductivity masses, averaged over each edge's carriers at 300 K", "program": "The DFT code and BoltzTraP2 26.3.1", "known_error": "We have no test on magnets or on bands as narrow as its electrons' and holes', whose masses depend strongly on the functional, and whose real carriers often hop as small polarons."}, "notes": ["A carrier's mass is the harmonic mean over directions.", "The distance to the next band is the least at one k-point, among the states within 0.1 eV of the edge.", "The moments are held in their order, which a real crystal may have lost at 300 K. Another order, even of nearly the same energy, can halve or double a heavy mass.", "Values are capped at 50 mₑ. A heavier mass is only rough, and the interpolation's noise can make it far too light.", "The remaining notes are on the crystal's structure and ground state.", "Where the moments lie on non-metals, the gap in r²SCAN can be far narrower than a hybrid functional's.", "r²SCAN can choose the wrong magnetic order, or give one to a crystal that really has none."], "caution": "Some of these results are doubtful; see the notes after them.", "structure": {"cell": {"a": 9.872, "c": 6.879}, "sites": [["Ca", "4f", "1/3", "2/3", 0.0027], ["Ca", "6h", 0.2534, 0.0135, 0.25], ["V", "6h", 0.4037, 0.3733, 0.25], ["O", "2a", 0, 0, 0.25], ["O", "6h", 0.1649, 0.6642, 0.25], ["O", "6h", 0.5313, 0.1369, 0.25], ["O", "12i", 0.0884, 0.3396, 0.5545]], "relaxed_in": "r²SCAN", "starting_structure": "a calculated one from the Materials Project"}, "values": {"electron_mass_mₑ": 12, "electron_masses_by_direction_mₑ": {"in the ab plane": "over 50", "along c": 4.2}, "electron_density_of_states_mass_mₑ": 9.4, "effective_density_of_conduction_states_at_300_K_per_cm3": 7.2e+20, "conduction_bottom_at": "A", "distance_to_the_next_conduction_band_of_its_spin_eV": 2.29, "hole_mass_mₑ": 10, "hole_masses_by_direction_mₑ": {"in the ab plane": 12, "along c": 7.7}, "hole_density_of_states_mass_mₑ": 13, "effective_density_of_valence_states_at_300_K_per_cm3": 1.2e+21, "valence_top_at": "H", "distance_to_the_next_valence_band_of_its_spin_eV": 0.0}, "ground_state": {"method": "r²SCAN", "program": "dft", "energy_above_hull_meV_per_atom": 9, "magnetic_order": "antiferromagnetic"}, "notes_on_the_results": {"notes": ["Electrons, whose edge lies at A: 290 mₑ in the ab plane and 4.19 along c, with a harmonic mean of 12.2. Their density-of-states mass, with all bands and valleys, is 9.39 mₑ. At the edge's own wavevector, the next band of its spin lies 2.39 eV higher. Among the states within 0.1 eV of the edge, that vertical distance falls to about 2.29 eV.", "The gap of these bands, 1.92 eV, is well under HSE06's, 3.43, so their edges may be other states than the real ones, or have other shapes.", "The remaining notes are on the crystal's structure and ground state.", "The crystal's relaxation began in space group P6_3 with 42 atoms in the primitive cell, and ended within 0.03 Å of the higher symmetry of space group P6_3/m."]}, "run_times": {"this_property": ["r²SCAN single point with band energies, 6 runs (42 atoms, 96 k-points, spin-polarised): from 62 s (bands at 20 k-points) to 4.0 min (bands at 160 k-points) on 16 vCPUs (AMD EPYC), summing to 19 min.", "BoltzTraP2, band interpolation and Boltzmann transport (42 atoms, 26 bands, 103 irreducible k-points): 6 s on 4 vCPUs (Intel Xeon).", "Together these used 5.0 vCPU-hours."]}}